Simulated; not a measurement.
{"formula": "Ag3Fe(CN)6", "space_group": "P-31m", "property": "magnetic ground state among collinear orders", "method": {"name": "r²SCAN", "program": "dft", "known_error": "On insulators without a U in our tests, it told rightly whether a magnet has a net moment or is an antiferromagnet in 124 of 135, missed measured ordered moments by 0.4 μB on average, and gave an order to 9 of 22 that really have none. Its competing phases and elements may have used one too. Put on one zero, their energies agreed within 0.13 meV per atom in nine of ten, but about one magnetic run in fifty ended in another state."}, "notes": ["The moments are spins alone, and a site's is that within a sphere whose radius is about 0.4 of its atom's shortest bond."], "caution": "Some of these results are doubtful; see the notes after them.", "values": {"magnetic_order": "ferromagnetic", "kind_of_order_is_decided_in_this_method": false, "net_moment_μB_per_formula_unit": 1.0, "magnetisation_T": 0.041, "site_moments_μB": {"Fe": 0.85}, "list_of_orders_from_another_structure_or_filling": [{"order": "spins opposed in 2/3 of the Fe–Fe pairs at 6.66 Å and all at 7.48 Å", "energy_meV_per_magnetic_atom": -166}, {"order": "spins opposed in 2/3 of the Fe–Fe pairs at 6.66 Å and none at 7.48 Å", "energy_meV_per_magnetic_atom": -159}, {"order": "parallel spins", "energy_meV_per_magnetic_atom": 0}, {"order": "spins opposed in none of the Fe–Fe pairs at 6.66 Å and all at 7.48 Å", "energy_meV_per_magnetic_atom": 29}]}, "structure": {"cell": {"a": 6.642, "c": 7.526}, "sites": [["Ag", "3f", 0.5, 0, 0], ["Fe", "1b", 0, 0, 0.5], ["C", "6k", 0.2245, 0, 0.3431], ["N", "6k", 0.3471, 0, 0.2334]], "relaxed_in": "r²SCAN", "starting_structure": "a calculated one from the Materials Project"}, "ground_state": {"method": "r²SCAN", "program": "dft", "energy_above_hull_meV_per_atom": 436}, "notes_on_the_results": {"notes": ["By their coarse meshes of k-points, the list's energies can be several meV off.", "The magnetic order is undecided, since the lowest states are too close to rank with confidence. One of them has opposed spins and no net moment, and the values are for another.", "This is the lowest state found from 11 collinear starts. The list's distances and energies, per Fe, are from rougher runs with fewer k-points, on the structure to which parallel spins first relaxed. With the two compared states relaxed and with the full k-points, the best other state lies 0.4 meV per Fe higher. The gap depends on the order: in r²SCAN and on the same k-points, another state, with opposed spins and no net moment, has a gap that is 0.08 eV wider. The list leaves out the state without moments, which lies at +233. In the list, the states at 0 and +29 are metals.", "Parallel spins gain 184 meV per Fe on leaving the crystal's symmetry, under which the electrons share a degenerate level's orbitals equally. That comes from filling some of those orbitals rather than others, together with the distortion, and mostly from the filling if the atoms hardly move.", "A distortion to a lower symmetry strains the crystal by up to 1.4% and shifts atoms by up to 0.03 Å, which is averaged out in the structure that is given.", "The list is from before parallel spins gained 184 meV per Fe, so its differences hold much of that gain, and aren't couplings of the spins.", "Without a U, the gap in r²SCAN of a compound with moments on an open d shell can be several times too narrow."]}}